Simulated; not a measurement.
{"formula": "YSc2AlO", "space_group": "P4/mmm", "property": "electric field gradients and quadrupole couplings", "method": {"name": "r²SCAN", "program": "dft", "known_error": "In our tests on 74 crystals, 83 quadrupole couplings of various elements lay typically 10% from the measured ones, and within 25% four times in five, though small ones can be far off."}, "notes": ["The gradients are for atoms at rest. Vzz is the tensor's principal value of largest size. A coupling is the size of eQVzz/h, for the isotope's tabulated quadrupole moment Q (Stone, IAEA, INDC(NDS)-0833, 2021)."], "caution": "Some of these results are doubtful; see the notes after them.", "values": {"sites": {"Y": {"Vzz_1e21_V_per_m2": -1.43, "asymmetry": 0.0}, "Sc": {"Vzz_1e21_V_per_m2": -2.95, "asymmetry": 0.12, "isotope": "45Sc", "quadrupole_coupling_size_MHz": 15.7, "highest_NQR_line_MHz": 3.35}, "Al": {"Vzz_1e21_V_per_m2": 0.76, "asymmetry": 0.0, "Vzz_axis": "along c", "isotope": "27Al", "quadrupole_coupling_size_MHz": 2.7, "highest_NQR_line_MHz": 0.809}, "O": {"Vzz_1e21_V_per_m2": -0.5, "asymmetry": 0.0, "isotope": "17O", "quadrupole_coupling_size_MHz": 0.312, "highest_NQR_line_MHz": 0.094}}}, "structure": {"cell": {"a": 4.407, "c": 4.688}, "sites": [["Y", "1a", 0, 0, 0], ["Sc", "2e", 0, 0.5, 0.5], ["Al", "1c", 0.5, 0.5, 0], ["O", "1b", 0, 0, 0.5]], "relaxed_in": "r²SCAN", "starting_structure": "a calculated one from the Alexandria database"}, "ground_state": {"method": "r²SCAN", "program": "dft", "energy_above_hull_meV_per_atom": 27, "magnetic_order": "none"}, "notes_on_the_results": {"notes": ["By Löwdin's projections, Al's p orbital along the axis of Vzz holds 0.92 electrons, and the two across it 0.92 each on average. These counts move charge from anions to cations, so they compare only between sites with like neighbours, and to about 0.03 electron. In our tests an imbalance of under 0.2 electron followed the gradient poorly.", "At Y, Sc and O, a coarser mesh of k-points may change the gradient by up to a quarter, or by 0.04 × 10²¹ V/m² where it is small."]}, "run_times": {"this_property": ["r²SCAN single point with electric field gradients, 2 runs (5 atoms): 14 s (2,016 k-points) and 23 s (4,056 k-points) on 4 vCPUs (AMD EPYC).", "r²SCAN single point (5 atoms, 896 k-points): 8 s on 4 vCPUs (AMD EPYC).", "Together these used 3.0 vCPU-minutes."]}}